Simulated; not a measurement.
{"molecule": "WO2F2", "what": "How difluorodioxotungsten ionises, takes up an electron and breaks into ions, in the gas", "formula": "F2O2W", "about": "Each species is calculated as one molecule in vacuum, in its lowest form found. Molecules are chosen to fill series, and some have never been made.", "series": ["The ions of MO2F2, in the gas", "The ions of WO2X2, in the gas", "The ions of WOₙF2, in the gas", "The ions of WO2Fₙ, in the gas", "Ions by the loss of O from MO2F2, in the gas", "Ions by the loss of O from WO2X2, in the gas", "Ions by the loss of O from WO2Fₙ, in the gas", "Ions by the loss of F from MO2F2, in the gas", "Ions by the loss of X from WO2X2, in the gas", "Ions by the loss of F from WOₙF2, in the gas"], "method": {"program": "PySCF 2.15.1, with density fitting. Our own code converges most of its orbitals, by direct minimisation, moves the atoms, and does some of its sums in a faster order.", "structures": "Relaxed in ωB97X-D3(BJ) and def2-TZVP (def2-SVP on C and H past 12 atoms), with core potentials beyond Kr, and with diffuse s and p functions for an anion. Differences of its forces gave the harmonic vibrations. Hirshfeld's charges and spins rest on spherical, spin-restricted Hartree–Fock atoms in their ground configurations, with fractional fillings.", "search": "A neutral's shapes, conformers and spins were searched with the learned potential OrbMol-v2, and then with DFT. Each ion was relaxed in its likely spins, first in def2-SVP, from the neutral's structure, from forms that the potential proposed and, with up to 8 atoms, from stretched and bent ones. It's the lowest form that any start reached, even if its bonds changed. Other isomers weren't searched for, and may lie lower.", "energies": "Differences of single points on those structures, with all electrons and scalar relativity (X2C), in x2c-TZVPPall with diffuse s, p and d functions (on H, x2c-TZVPall with a diffuse s). Each electronic state is the lowest found in ωB97X-D3(BJ), and the other methods start from it. Open shells are unrestricted, and so is a singlet where that was found to lower it. The main method is ωB97M-V, whose VV10 term is added after convergence, and B2GP-PLYP is a double hybrid. Each species has the spin that is lowest in ωB97M-V, unless all three other functionals put another lower. PBE0, and r²SCAN more so, tend to spread a hole or an extra electron too widely, which makes such ions too stable. An anion counts only if it holds its electron, in ωB97M-V and at its own structure, since the energy of one that doesn't depends on the basis.", "CCSD(T)": "On BHandHLYP's determinant of the same state, in x2c-QZVPPall with diffuse s to f functions (on H, x2c-TZVPPall with diffuse s and p). The empty orbitals are cut to the natural ones with fillings over about 10⁻⁴, and MP2 adds the rest. The valence is correlated, with the outer core of groups 1 to 12 and the filled d shell of groups 13 and 14. It isn't extrapolated to a complete basis.", "shared_terms": "Every method's value includes the same spin–orbit shift, from two-component X2C with Boettger's screening, in a split-valence basis, with 30% exact and 70% non-collinear Slater exchange, whose spin part is scaled where a transition metal's spin would otherwise change. In tests that scaling itself lowered a state by up to 0.14 eV (2% of an ionisation energy), and which states had it isn't recorded. The shift can also miss much of a degenerate level's lowering, which matters most in small radicals of heavy metals. Adiabatic values and thresholds are for 0 K, with the same unscaled zero-point energies. Vertical ones have none. An affinity is positive where the anion lies below the neutral.", "neutrals_whose_search_was_refined_in_PBE0-D3(BJ)_in_dft": ["WO2F2", "WOF2", "WO2F"]}, "checks_against_measurements": ["On 24 measured vertical ionisation energies of transition metals' compounds (d⁰ and d¹⁰ halides and oxides, metallocenes and two carbonyls), ωB97M-V is off by a mean of 0.22 eV (2.3%), which passes the limit of 5% that was set beforehand, as do its trends. It had no case like this one, so this counts as unchecked.", "On 23 measured adiabatic ionisation energies of transition metals' compounds (small oxides, carbonyls, Cp compounds and three monofluorides), ωB97M-V is off by a mean of 0.22 eV (2.9%), which passes the limit of 5% that was set beforehand, as do its trends. It had no case like this one, so this counts as unchecked.", "On 36 measured adiabatic electron affinities of transition metals' compounds (mostly oxides and carbonyls, with only two halides), ωB97M-V is off by a mean of 0.20 eV (9.8%), which passes the limit of 12% that was set beforehand, as do its trends. It had no case like this one, so this counts as unchecked.", "On 14 measured vertical detachment energies (two thirds of them of metal halides' closed-shell anions), ωB97M-V is off by a mean of 0.13 eV (2.7%), but that is too few to judge. It gave no value for 1 more. Its mean signed error is -2.0%, and its largest is 0.22 eV. Its differences between related molecules are 17% off, and 5 of the 5 that are clearly not zero have the right sign. The other methods' mean errors are PBE0-D3(BJ) 11.1% on 14, r²SCAN-D4 15.0% on 14, B2GP-PLYP-D3(BJ) 5.4% on 14, CCSD(T) 1.2% on 14.", "On 16 measured thresholds of dissociative ionisation (of halomethanes, three hydrides and three carbonyls), ωB97M-V is off by a mean of 0.25 eV (2.1%), which passes the limit of 3% that was set beforehand, as do its trends. It had no case like this one, so this counts as unchecked.", "Vertical affinities and the other thresholds have no check of their own."], "check_of_the_search": "120 of these molecules, of up to 25 atoms, were drawn at random and calculated again from other starts, with twice the search. Of 63 main-group ones, 59 kept their ionisation energies and adiabatic affinity within 0.05 eV (about 0.5% of an ionisation energy), and in 1 a value changed by over 0.2 eV or only one search found the ion. Of 57 with a transition metal, 54 kept their ionisation energies and adiabatic affinity within 0.05 eV (about 0.5% of an ionisation energy), and in none a value changed by over 0.2 eV or only one search found the ion.", "check_in_a_second_code": "Psi4 1.11 repeated ωB97M-V's single points for 56 small molecules drawn at random, from its own first guess and with no search for the electronic state. Of 99 adiabatic ionisation energies and affinities, 88 agree within 0.02 eV (about 0.2% of an ionisation energy, or 1% of an affinity), and 9 differ by over 0.1 eV. In 8 of those Psi4's total energies are the higher, as they would be if it stopped in a higher state. The median difference is 0.3 meV. ", "doubts": ["Some of these results are doubtful; see the notes after them."], "ionisation": {"vertical_ionisation_energy": {"eV": {"ωB97M-V": 12.23, "PBE0-D3(BJ)": 12.07, "r²SCAN-D4": 11.95, "B2GP-PLYP-D3(BJ)": 12.61, "CCSD(T)": 12.33}, "agreement": "They agree on its sign, and span 0.66 eV (5% of ωB97M-V's).", "of_which_eV": {"spin–orbit": 0.0}}, "adiabatic_ionisation_energy": {"eV": {"ωB97M-V": 11.9, "PBE0-D3(BJ)": 11.76, "r²SCAN-D4": 11.67, "B2GP-PLYP-D3(BJ)": 12.2, "CCSD(T)": 12.01}, "agreement": "They agree on its sign, and span 0.53 eV (4% of ωB97M-V's).", "of_which_eV": {"zero-point": -0.03, "spin–orbit": 0.0}}, "the_ion's_relaxation_from_the_neutral's_structure_in_ωB97M-V_eV": -0.3, "the_orbital_that_is_emptied_in_ωB97M-V": {"percent_on": {"O 2p": 98}, "rms_radius_Å": 1.6, "without_that_electron_it_is_a": "doublet"}}, "attachment": {"vertical_electron_affinity": {"eV": {"ωB97M-V": 0.69, "PBE0-D3(BJ)": 0.56, "r²SCAN-D4": 0.44, "B2GP-PLYP-D3(BJ)": 0.3, "CCSD(T)": 0.39}, "agreement": "They agree on its sign, and span 0.39 eV (57% of ωB97M-V's).", "of_which_eV": {"spin–orbit": 0.05}}, "adiabatic_electron_affinity": {"eV": {"ωB97M-V": 1.8, "PBE0-D3(BJ)": 1.66, "r²SCAN-D4": 1.55, "B2GP-PLYP-D3(BJ)": 1.53, "CCSD(T)": 1.67}, "agreement": "They agree on its sign, and span 0.27 eV (15% of ωB97M-V's).", "of_which_eV": {"zero-point": 0.04, "spin–orbit": -0.03}}, "anion's_vertical_detachment_energy": {"eV": {"ωB97M-V": 2.87, "PBE0-D3(BJ)": 2.77, "r²SCAN-D4": 2.59, "B2GP-PLYP-D3(BJ)": 2.5, "CCSD(T)": 2.64}, "agreement": "They agree on its sign, and span 0.37 eV (13% of ωB97M-V's).", "of_which_eV": {"spin–orbit": 0.02}}, "the_ion's_relaxation_from_the_neutral's_structure_in_ωB97M-V_eV": -1.15, "the_extra_electron's_orbital_in_the_relaxed_anion_in_ωB97M-V": {"percent_on": {"W 5d": 60, "W 6s": 15, "F 2p": 12, "O 2p": 8}, "rms_radius_Å": 1.5, "without_that_electron_it_is_a": "singlet"}}, "breaking": {"a_threshold_is": "The least energy that an electron has to bring, for two parts at rest in their lowest forms. An ion can appear later than that, since no barrier or rate of breaking is calculated, and attachment happens only at the molecule's resonances, which aren't calculated either. A negative threshold means that the step gives out energy. To break a bond into neutrals or an ion pair, an electron usually has to excite the molecule first, which can take several eV more than the energy given. Only the breaks that are listed were calculated, and another, such as one within a ligand or the loss of H2 or HX, may need less.", "breaks": [{"parts": [{"species": "WOF2", "name": "difluorooxotungsten", "spins": {"WOF2": "singlet", "WOF2⁺": "doublet", "WOF2⁻": "doublet"}, "in_ωB97M-V_eV": {"adiabatic ionisation energy": 9.32, "adiabatic electron affinity": 1.51}}, {"species": "O", "name": "oxygen atom", "spins": {"O": "triplet", "O⁺": "quartet", "O⁻": "doublet"}, "in_ωB97M-V_eV": {"adiabatic ionisation energy": 13.79, "adiabatic electron affinity": 1.47}}], "thresholds": [{"bond dissociation energy at 0 K": "WO2F2 → WOF2 + O", "eV": {"ωB97M-V": 6.85, "PBE0-D3(BJ)": 7.05, "r²SCAN-D4": 7.44, "B2GP-PLYP-D3(BJ)": 7.22, "CCSD(T)": 7.03}, "agreement": "They agree on its sign, and span 0.59 eV (9% of ωB97M-V's).", "of_which_eV": {"zero-point": -0.11, "spin–orbit": -0.05}}, {"dissociative ionisation": "e⁻ + WO2F2 → WOF2⁺ + O + 2 e⁻", "eV": {"ωB97M-V": 16.17, "PBE0-D3(BJ)": 16.17, "r²SCAN-D4": 16.42, "B2GP-PLYP-D3(BJ)": 16.4, "CCSD(T)": 16.3}, "agreement": "They agree on its sign, and span 0.25 eV (2% of ωB97M-V's).", "of_which_eV": {"zero-point": -0.09, "spin–orbit": 0.03}, "dissociation_energy_of_WO2F2⁺_into_these_in_ωB97M-V_eV": 4.27}, {"dissociative ionisation": "e⁻ + WO2F2 → WOF2 + O⁺ + 2 e⁻", "eV": {"ωB97M-V": 20.64, "PBE0-D3(BJ)": 20.88, "r²SCAN-D4": 21.13, "B2GP-PLYP-D3(BJ)": 20.87, "CCSD(T)": 20.53}, "agreement": "They agree on its sign, and span 0.60 eV (3% of ωB97M-V's).", "of_which_eV": {"zero-point": -0.11, "spin–orbit": -0.05}, "dissociation_energy_of_WO2F2⁺_into_these_in_ωB97M-V_eV": 8.74}, {"dissociative attachment": "e⁻ + WO2F2 → WOF2⁻ + O", "eV": {"ωB97M-V": 5.34, "PBE0-D3(BJ)": 5.52, "r²SCAN-D4": 5.95, "B2GP-PLYP-D3(BJ)": 5.75, "CCSD(T)": 5.51}, "agreement": "They agree on its sign, and span 0.61 eV (11% of ωB97M-V's).", "of_which_eV": {"zero-point": -0.14, "spin–orbit": 0.05}, "dissociation_energy_of_WO2F2⁻_into_these_in_ωB97M-V_eV": 7.13}, {"dissociative attachment": "e⁻ + WO2F2 → WOF2 + O⁻", "eV": {"ωB97M-V": 5.38, "PBE0-D3(BJ)": 5.68, "r²SCAN-D4": 5.95, "B2GP-PLYP-D3(BJ)": 5.85, "CCSD(T)": 5.64}, "agreement": "They agree on its sign, and span 0.57 eV (11% of ωB97M-V's).", "of_which_eV": {"zero-point": -0.11, "spin–orbit": -0.05}, "dissociation_energy_of_WO2F2⁻_into_these_in_ωB97M-V_eV": 7.18}, {"ion pair": "e⁻ + WO2F2 → WOF2⁺ + O⁻ + e⁻", "eV": {"ωB97M-V": 14.7, "PBE0-D3(BJ)": 14.8, "r²SCAN-D4": 14.93, "B2GP-PLYP-D3(BJ)": 15.03, "CCSD(T)": 14.91}, "agreement": "They agree on its sign, and span 0.33 eV (2% of ωB97M-V's).", "of_which_eV": {"zero-point": -0.09, "spin–orbit": 0.03}}]}, {"parts": [{"species": "WO2F", "name": "fluorodioxotungsten", "spins": {"WO2F": "doublet", "WO2F⁺": "singlet", "WO2F⁻": "singlet"}, "in_ωB97M-V_eV": {"adiabatic ionisation energy": 9.87, "adiabatic electron affinity": 2.6}}, {"species": "F", "name": "fluorine atom", "spins": {"F": "doublet", "F⁺": "triplet", "F⁻": "singlet"}, "in_ωB97M-V_eV": {"adiabatic ionisation energy": 17.43, "adiabatic electron affinity": 3.34}}], "thresholds": [{"bond dissociation energy at 0 K": "WO2F2 → WO2F + F", "eV": {"ωB97M-V": 6.02, "PBE0-D3(BJ)": 5.97, "r²SCAN-D4": 6.19, "B2GP-PLYP-D3(BJ)": 6.1, "CCSD(T)": 6.02}, "agreement": "They agree on its sign, and span 0.22 eV (4% of ωB97M-V's).", "of_which_eV": {"zero-point": -0.09, "spin–orbit": 0.03}}, {"dissociative ionisation": "e⁻ + WO2F2 → WO2F⁺ + F + 2 e⁻", "eV": {"ωB97M-V": 15.89, "PBE0-D3(BJ)": 15.77, "r²SCAN-D4": 15.91, "B2GP-PLYP-D3(BJ)": 15.68, "CCSD(T)": 15.73}, "agreement": "They agree on its sign, and span 0.23 eV (1% of ωB97M-V's).", "of_which_eV": {"zero-point": -0.06, "spin–orbit": 0.0}, "dissociation_energy_of_WO2F2⁺_into_these_in_ωB97M-V_eV": 3.99}, {"dissociative ionisation": "e⁻ + WO2F2 → WO2F + F⁺ + 2 e⁻", "eV": {"ωB97M-V": 23.45, "PBE0-D3(BJ)": 23.4, "r²SCAN-D4": 23.71, "B2GP-PLYP-D3(BJ)": 23.47, "CCSD(T)": 23.34}, "agreement": "They agree on its sign, and span 0.37 eV (2% of ωB97M-V's).", "of_which_eV": {"zero-point": -0.09, "spin–orbit": 0.04}, "dissociation_energy_of_WO2F2⁺_into_these_in_ωB97M-V_eV": 11.55}, {"dissociative attachment": "e⁻ + WO2F2 → WO2F⁻ + F", "eV": {"ωB97M-V": 3.42, "PBE0-D3(BJ)": 3.55, "r²SCAN-D4": 3.87, "B2GP-PLYP-D3(BJ)": 3.61, "CCSD(T)": 3.43}, "agreement": "They agree on its sign, and span 0.45 eV (13% of ωB97M-V's).", "of_which_eV": {"zero-point": -0.1, "spin–orbit": 0.02}, "dissociation_energy_of_WO2F2⁻_into_these_in_ωB97M-V_eV": 5.22}, {"dissociative attachment": "e⁻ + WO2F2 → WO2F + F⁻", "eV": {"ωB97M-V": 2.69, "PBE0-D3(BJ)": 2.75, "r²SCAN-D4": 2.9, "B2GP-PLYP-D3(BJ)": 2.75, "CCSD(T)": 2.67}, "agreement": "They agree on its sign, and span 0.23 eV (9% of ωB97M-V's).", "of_which_eV": {"zero-point": -0.09, "spin–orbit": 0.04}, "dissociation_energy_of_WO2F2⁻_into_these_in_ωB97M-V_eV": 4.48}, {"ion pair": "e⁻ + WO2F2 → WO2F⁺ + F⁻ + e⁻", "eV": {"ωB97M-V": 12.56, "PBE0-D3(BJ)": 12.55, "r²SCAN-D4": 12.62, "B2GP-PLYP-D3(BJ)": 12.33, "CCSD(T)": 12.39}, "agreement": "They agree on its sign, and span 0.29 eV (2% of ωB97M-V's).", "of_which_eV": {"zero-point": -0.06, "spin–orbit": 0.01}}]}], "notes": ["In ωB97M-V the lowest dissociative ionisation here is e⁻ + WO2F2 → WO2F⁺ + F + 2 e⁻, at 15.89 eV. It's the lowest in the other methods too.", "In ωB97M-V the lowest dissociative attachment here is e⁻ + WO2F2 → WO2F + F⁻, at 2.69 eV. It's the lowest in the other methods too."]}, "structures": [{"species": "WO2F2", "spin": "singlet", "in_ωB97X-D3(BJ)": {"parts": [{"part": "W", "count": 1, "Hirshfeld_charge_e": 1.0}, {"part": "O", "count": 2, "distances_Å": {"W–O": 1.69}, "Hirshfeld_charge_e": -0.32}, {"part": "F", "count": 2, "distances_Å": {"W–F": 1.854}, "Hirshfeld_charge_e": -0.18}], "angles_degrees": {"F–W–F": [112], "F–W–O": [109], "O–W–O": [107]}, "zero_point_energy_eV": 0.303, "harmonic_wavenumbers_cm⁻¹": "187 234 264 267 363 711 713 1048 1100", "atoms_Å": "W 0.000 0.000 0.000; O 0.428 -1.633 -0.071; O 0.056 0.597 -1.579; F 1.228 0.913 1.047; F -1.728 0.155 0.654"}}, {"species": "WO2F2⁺", "spin": "doublet", "⟨S²⟩_in_ωB97M-V": 0.79, "starts_relaxed": {"by the learned potential": 22, "by DFT": 9}, "in_ωB97X-D3(BJ)": {"parts": [{"part": "W", "count": 1, "Hirshfeld_charge_e": 1.26, "Hirshfeld_spin": -0.11}, {"part": "O", "count": 1, "distances_Å": {"W–O": 1.799}, "Hirshfeld_charge_e": -0.01, "Hirshfeld_spin": 0.81}, {"part": "O", "count": 1, "distances_Å": {"W–O": 1.672}, "Hirshfeld_charge_e": -0.09, "Hirshfeld_spin": 0.32}, {"part": "F", "count": 2, "distances_Å": {"W–F": 1.802}, "Hirshfeld_charge_e": -0.08, "Hirshfeld_spin": -0.01}], "angles_degrees": {"F–W–F": [116], "F–W–O": [109, 111], "O–W–O": [98]}, "zero_point_energy_eV": 0.269, "harmonic_wavenumbers_cm⁻¹": "185 208 225 243 276 568 794 801 1047", "atoms_Å": "W 0.000 0.000 0.000; O 0.480 -1.713 -0.266; O 0.092 0.516 -1.588; F 1.224 0.879 0.988; F -1.704 0.122 0.573"}}, {"species": "WO2F2⁻", "spin": "doublet", "⟨S²⟩_in_ωB97M-V": 0.75, "starts_relaxed": {"by the learned potential": 22, "by DFT": 9}, "in_ωB97X-D3(BJ)": {"parts": [{"part": "W", "count": 1, "Hirshfeld_charge_e": 0.58, "Hirshfeld_spin": 0.85}, {"part": "O", "count": 2, "distances_Å": {"W–O": 1.731}, "Hirshfeld_charge_e": -0.47, "Hirshfeld_spin": 0.01}, {"part": "F", "count": 2, "distances_Å": {"W–F": 1.952}, "Hirshfeld_charge_e": -0.33, "Hirshfeld_spin": 0.07}], "angles_degrees": {"F–W–F": [82], "F–W–O": [114, 115], "O–W–O": [114]}, "zero_point_energy_eV": 0.258, "harmonic_wavenumbers_cm⁻¹": "95 184 221 262 317 538 596 944 1007", "atoms_Å": "W 0.000 0.000 0.000; O -1.585 0.402 -0.568; O 1.005 1.382 0.279; F 0.881 -1.440 -0.980; F 0.022 -1.331 1.428"}}], "notes_on_the_results": {"doubts": ["In the reference determinant of B2GP-PLYP-D3(BJ), WO2F2⁺ at the neutral's structure is a mixture of spins (⟨S²⟩ is 0.93, against 0.75 for a pure doublet), which makes B2GP-PLYP-D3(BJ) less sure."]}, "run_times": ["ωB97X-D3(BJ) relaxations of a neutral species, with its vibrations, and its single points in four functionals and with spin–orbit coupling, and its ions at that structure, its Hartree–Fock orbitals and its dipole in small fields, in PySCF, 5 runs (1 to 5 atoms): 14 to 553 s each on 4 vCPUs (AMD EPYC).", "CCSD(T) in a quadruple-zeta basis, in PySCF, 18 runs (4 to 5 atoms): 70 to 1,494 s each on 16 vCPUs (AMD EPYC, Intel Xeon).", "search over the ions' shapes, conformers and spins, with the learned potential OrbMol-v2, 3 runs (4 to 5 atoms): 25 to 26 s each on 4 vCPUs (AMD EPYC).", "ωB97X-D3(BJ) relaxations of a cation, with its vibrations, and its single points in four functionals and with spin–orbit coupling, in PySCF, 5 runs (1 to 5 atoms): 7 to 543 s each on 4 vCPUs (AMD EPYC).", "ωB97X-D3(BJ) relaxations of an anion, with its vibrations, and its single points in four functionals and with spin–orbit coupling, in PySCF, 5 runs (1 to 5 atoms): 10 to 762 s each on 4 vCPUs (AMD EPYC).", "CCSD(T) in a quadruple-zeta basis, in PySCF, 6 runs (1 atoms): 5 to 10 s each on 4 vCPUs (AMD EPYC)."]}